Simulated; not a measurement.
{"formula": "SrGa", "space_group": "Pnma", "property": "plasma frequency and Fermi velocity", "method": {"name": "r²SCAN", "program": "The DFT code and BoltzTraP2 26.3.1", "known_error": "In our tests on 28 metals, its plasma frequencies missed the measured ones by 13% in the median and were mostly too high, most of all in the magnets Fe and FeSn, at 1.7 and 2.6 times the measured."}, "notes": ["BoltzTraP2 interpolated the bands from 378 irreducible k-points. The sums over the Fermi surface are at 300 K, without spin–orbit coupling. The plasma frequency is Drude's, unscreened. All electrons are taken to have one mean free path λ, which isn't calculated. Correlations that make electrons heavier are left out."], "values": {"plasma_frequency_eV": 2.89, "rms_fermi_velocity_1e5_m_per_s": 3.72, "resistivity_times_mean_free_path_1e-16_ohm_m2": 23.2, "lowest_plasma_frequency_eV": 2.3, "highest_plasma_frequency_eV": 3.68, "resistivity_times_mean_free_path_along_best_axis_1e-16_ohm_m2": 14.6, "resistivity_times_mean_free_path_along_worst_axis_1e-16_ohm_m2": 38.0}, "structure": {"cell": {"a": 8.825, "b": 4.43, "c": 6.412}, "sites": [["Sr", "4c", 0.1795, 0.25, 0.1242], ["Ga", "4c", 0.0219, 0.25, 0.6018]], "relaxed_in": "r²SCAN", "starting_structure": "a calculated one from the Alexandria database"}, "ground_state": {"method": "r²SCAN", "program": "dft", "energy_above_hull_meV_per_atom": 27, "magnetic_order": "none"}, "notes_on_the_results": {"notes": ["The plasma frequency is 3.68 eV along b, 2.50 along c and 2.30 along a, with a root mean square of 2.89. On their own k-mesh, these sums have 0.72 states per eV and atom at the Fermi level.", "The resistivity times λ is 14.6 × 10⁻¹⁶ Ω m² along b, 29.0 along c and 38.0 along a, with a harmonic mean of 23.2."]}, "run_times": {"this_property": ["r²SCAN single point with band energies (8 atoms, 200 k-points, bands at 69 k-points): 38 s on 4 vCPUs (Intel Xeon).", "r²SCAN single point with band energies, 4 runs (8 atoms, 200 k-points): from 14 s (bands at 160 k-points) to 21 s (bands at 378 k-points) on 16 vCPUs (Intel Xeon), summing to 64 s.", "BoltzTraP2, band interpolation and Boltzmann transport, 3 runs (8 atoms, 6 bands): from 3 s (69 irreducible k-points) to 3 s (378 irreducible k-points) on 4 vCPUs (AMD EPYC), summing to 9 s.", "Together these used 20 vCPU-minutes."]}}